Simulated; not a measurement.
{"formula": "Sr5Co2N4", "space_group": "P4/ncc", "property": "surface energy and band edges", "of": {"face": "(1 1 0)", "termination": "half a plane of Sr, with CoN2 at 1.14 Å beneath it as cut"}, "method": {"name": "r²SCAN on a slab, with HSE06 for the band edges that are marked so", "program": "dft", "known_error": "Magnets with a gap are untested, and on ten faces of other crystals ionisation energies were on average 0.8 eV too low in r²SCAN and 0.4 eV off in HSE06, and up to 1.7 and 1.1 too low."}, "notes": ["The slab was started in the crystal's magnetic order, and no other was tried at the face.", "The band edges are the crystal's own, and leave out the face's states in the gap.", "The moments are sizes, for each element's outermost atoms, however deep those lie. Each is within a sphere whose radius is about 0.4 of its atom's shortest bond, so a change in that bond at the face changes the value by that alone.", "The cut leaves half of one plane on each side, and a face that ends in a whole plane can have very different values.", "The cut breaks 10.6 Sr–N (2.61 to 2.79 Å) bonds per nm², for the two new faces together.", "The slab's atoms weren't shaken in DFT, so any distortion that orders the orbitals at the face may have been missed. In our tests with a U on six faces whose ions have a choice of orbitals, shaking lowered two surface energies, by 12 and 23%.", "The slab is bare and stoichiometric. A learned potential (PET-OMat) chose its cut and starting positions, from which r²SCAN relaxed it, with its middle held. A reconstruction may have been missed.", "The remaining notes are on the crystal's structure and ground state.", "r²SCAN can choose the wrong magnetic order, or give one to a crystal that really has none."], "caution": "Some of these results are doubtful; see the notes after them.", "structure": {"origin_choice": 2, "cell": {"a": 8.659, "c": 12.354}, "sites": [["Sr", "4c", 0.25, 0.25, 0.1542], ["Sr", "16g", 0.0765, 0.6324, 0.0987], ["Co", "8f", 0.0908, 0.9092, 0.25], ["N", "16g", 0.0479, 0.6415, 0.8873]], "relaxed_in": "r²SCAN", "starting_structure": "a measured one from the Crystallography Open Database", "slab": {"atoms": 132, "thickness_A": 18.4, "surface_cell": {"a": 12.25, "b": 12.35, "gamma": 90.0}}}, "values": {"surface_energy_J_per_m2": 0.77, "ionisation_energy_eV": 3.09, "electron_affinity_eV": 2.56, "ionisation_energy_hse06_eV": 3.85, "electron_affinity_hse06_eV": 2.46, "gap_at_face_eV": 0.4, "filled_surface_states_above_valence_top_eV": 0.13, "tensile_surface_stress_averaged_over_directions_N_per_m": 0.2, "outer_atoms_move_out_from_slab_middle_A": {"Sr": -0.28}, "moment_within_spheres_of_topmost_atoms_μB": {"Co": 2.03}, "their_moment_within_spheres_in_the_crystal_μB": {"Co": 1.6}}, "ground_state": {"method": "r²SCAN", "program": "dft", "energy_above_hull_meV_per_atom": 0, "magnetic_order": "antiferromagnetic"}, "notes_on_the_results": {"notes": ["Another cut of this face, which the learned potential puts about as low or lower, wasn't calculated to the end or failed a check.", "The remaining notes are on the crystal's structure and ground state.", "Without a U, the gap in r²SCAN of a compound with moments on an open d shell can be several times too narrow."]}, "run_times": {"this_property": ["The learned potential PET-OMat, first guess at the structure, which DFT may not use (44 atoms): 8 s on 4 vCPUs (AMD EPYC).", "The learned potential PET-OMat, screening and relaxations of candidate slabs, 4 runs: from 81 s (at most 96 atoms, 1 face) to 11 min (at most 200 atoms, 9 faces) on 16 vCPUs, summing to 21 min.", "r²SCAN relaxation in a fixed cell, 8 runs (spin-polarised, cell with vacuum): from 51 s (44 atoms, 9 k-points, 6 steps) to 8.3 min (132 atoms, 4 k-points, 5 steps) on 16 vCPUs (AMD EPYC), summing to 41 min.", "r²SCAN relaxation in a fixed cell (132 atoms, 15 k-points, spin-polarised, cell with vacuum, 4 steps): 10 min on 32 vCPUs (Intel Xeon).", "r²SCAN single point, 19 runs (spin-polarised): from 19 s (44 atoms, 4 k-points, cell with vacuum) to 26 min (132 atoms, 25 k-points, cell with vacuum) on 16 vCPUs, summing to 2.4 h.", "r²SCAN single point (132 atoms, 35 k-points, spin-polarised, cell with vacuum): 13 min on 32 vCPUs (AMD EPYC).", "r²SCAN single point with band energies, 5 runs (spin-polarised): from 15 s (44 atoms, 8 k-points, bands at 1 k-point) to 22 min (132 atoms, 12 k-points, bands at 17 k-points, cell with vacuum) on 16 vCPUs (AMD EPYC), summing to 46 min.", "r²SCAN single point with band energies (132 atoms, 35 k-points, bands at 14 k-points, spin-polarised, cell with vacuum): 18 min on 32 vCPUs (Intel Xeon).", "HSE06 single point with band energies (44 atoms, 8 k-points, bands at 2 k-points, spin-polarised): 3.3 min on 32 vCPUs (Intel Xeon).", "HSE06 single point (44 atoms, 4 k-points, spin-polarised, cell with vacuum): 3.5 min on 16 vCPUs (AMD EPYC).", "HSE06 single point, 3 runs (88 atoms, spin-polarised, cell with vacuum): from 15 min to 60 min (both of those: 4 k-points) on 32 vCPUs (Intel Xeon), summing to 2.0 h.", "Together these used 157 vCPU-hours.", "These runs were for 5 cuts of its faces together."]}}